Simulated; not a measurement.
{"formula": "LaRu4Sb12", "space_group": "Im-3", "property": "the elastic constants, and the bulk, shear and Young's moduli", "method": {"name": "small strains, starting from the crystal as relaxed in r²SCAN+D3", "program": "our DFT code", "run_in": "r²SCAN+D3", "as_run": ["Our DFT code strained the relaxed crystal, in r²SCAN+D3."], "in_general": "The cell is strained slightly along each independent direction, its atoms are relaxed, and the elastic constants are read from the stresses, in the ground state's own method and magnetic order. The moduli are Hill's means for a dense polycrystal at 0 K. They say how a perfect crystal gives at first, and nothing of when it yields or breaks. Our DFT code, VASP or ABINIT gives the forces and stresses, and our own scripts fit the constants to them. Outside our DFT code they also relax the atoms, and they correct VASP's stress for its cutoff."}, "notes": ["Our DFT code strained the relaxed crystal, in r²SCAN+D3."], "values": {"bulk_modulus_in_GPa": 109, "shear_modulus_in_GPa": 58, "Young's_modulus_in_GPa": 148}, "structure": {"cell": {"a": 9.286}, "sites": [["La", "2a", 0, 0, 0], ["Ru", "8c", 0.25, 0.25, 0.25], ["Sb", "24g", 0, 0.158, 0.3416]], "relaxed_in": "r²SCAN+D3", "starting_structure": "a calculated one from the Materials Project"}, "notes_on_the_results": {"notes": ["Elastic constants in GPa (atoms relaxed under strains of about 2%): C₁₁ = 218, C₁₂ = 54.6, C₄₄ = 46.2.", "A polycrystal, by Hill's mean: bulk modulus 109 GPa, shear modulus 58.2 GPa, Young's modulus 148 GPa, Poisson's ratio 0.27."]}, "run_times": {"this_calculation": ["Our DFT code, r²SCAN+D3 relaxation in a fixed cell for the elastic constants, 2 runs (17 atoms, 9×9×9 k-mesh, 5 steps): 6.3 to 6.6 min each on 16 vCPUs (AMD EPYC)."]}}